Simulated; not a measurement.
{"material": "amorphous Si₉₄Ca₆ oxynitride with 27% N", "nominal_atomic_percent": {"Ca": 2.21, "N": 17.03, "O": 46.06, "Si": 34.7}, "how_its_cells_were_made": "The learned potential PET-MAD-S 1.6 cooled 6 melts of about 100 atoms (starting temperature 3800 to 4500 K) at 83 to 99 K/ps, with its pressure corrected to DFT's, to 45% of their starting temperature, and then to 300 K in a few ps. VASP, in r²SCAN+rVV10 without spin, then relaxed each glass's atoms and volume at 0 K. Springs kept the hot anions from pairing. So fast a quench leaves more disorder than a real glass has, and the composition may really crystallise or unmix.", "cell": "Number 4 of 6. One cell's values scatter about the glass's.", "atoms_in_the_cell": {"Ca": 3, "N": 16, "O": 45, "Si": 33}, "structure": {"method": "A learned potential's quench, last relaxed in r²SCAN+rVV10 by our DFT code.", "cubic_cell_side_angstrom": 11.197, "positions_angstrom": {"Ca": [[10.13, 1.29, 7.21], [0.71, 6.96, 10.44], [5.48, 1.01, 1.6]], "N": [[10.59, 2.31, 0.74], [8.05, 9.34, 10.61], [1.31, 9.23, 9.13], [4.4, 2.19, 10.57], [5.17, 9.51, 0.58], [8.32, 4.74, 0.49], [3.31, 10.88, 10.15], [7.2, 2.32, 10.86], [2.18, 9.3, 0.84], [10.92, 3.67, 7.36], [3.83, 10.97, 2.53], [10.09, 7.91, 9.1], [10.23, 0.24, 1.98], [0.66, 9.0, 6.63], [5.56, 10.63, 9.22], [3.68, 0.87, 5.26]], "O": [[8.87, 6.37, 2.72], [7.11, 10.48, 1.9], [5.87, 10.63, 6.52], [6.9, 2.87, 8.22], [9.44, 2.53, 9.11], [6.03, 0.09, 4.09], [5.8, 8.32, 7.69], [3.3, 8.56, 7.19], [2.92, 4.19, 9.25], [9.7, 7.02, 0.27], [9.36, 0.24, 10.56], [2.38, 11.06, 7.47], [6.21, 4.63, 10.06], [8.76, 4.91, 8.93], [4.7, 3.96, 7.16], [11.06, 4.45, 10.07], [7.56, 6.85, 9.99], [4.55, 1.53, 7.99], [1.76, 3.41, 0.28], [7.22, 7.89, 1.44], [9.49, 8.89, 2.53], [10.84, 10.15, 4.42], [4.2, 6.22, 8.1], [8.44, 2.51, 2.3], [6.04, 2.0, 5.93], [1.24, 3.56, 5.02], [3.49, 8.17, 2.57], [2.19, 5.05, 6.95], [1.84, 1.37, 3.38], [10.14, 10.5, 8.37], [10.58, 2.3, 3.73], [7.93, 0.66, 8.65], [2.2, 10.13, 4.65], [1.37, 6.75, 1.29], [4.09, 8.22, 9.66], [1.05, 8.14, 3.59], [8.57, 10.97, 4.0], [6.12, 3.36, 1.5], [4.2, 4.41, 0.33], [0.87, 1.11, 5.71], [7.9, 9.6, 8.06], [10.79, 4.82, 1.45], [0.74, 0.13, 10.85], [2.24, 2.51, 7.2], [7.3, 8.67, 3.86]], "Si": [[9.44, 5.75, 1.29], [5.56, 3.5, 11.09], [9.85, 10.33, 3.18], [6.33, 9.85, 7.86], [5.58, 2.64, 7.35], [10.11, 4.0, 8.77], [3.74, 9.54, 1.68], [3.51, 4.8, 7.86], [0.17, 3.75, 0.34], [4.37, 7.78, 8.12], [7.18, 10.29, 3.55], [2.03, 9.47, 7.57], [4.43, 0.81, 9.46], [10.94, 9.05, 8.25], [10.56, 0.61, 0.32], [1.82, 10.16, 10.59], [0.89, 9.21, 4.85], [8.66, 10.5, 9.31], [8.85, 7.82, 10.21], [9.95, 1.91, 2.29], [7.71, 3.22, 1.03], [7.69, 5.26, 10.13], [2.42, 1.09, 6.45], [1.24, 3.76, 6.67], [3.17, 3.52, 10.7], [2.91, 0.17, 3.84], [0.85, 2.13, 4.39], [6.9, 9.31, 0.7], [1.89, 7.96, 2.13], [8.22, 7.87, 2.71], [7.85, 2.11, 9.33], [4.55, 9.67, 10.21], [5.36, 0.58, 5.51]]}}, "density": {"method": "The volume that VASP's r²SCAN+rVV10 gave after the learned potential's quench.", "known_error": "It was 4% from the measured density (root mean square) in 45 oxide glasses and dense films.", "caution": "Some of these results are doubtful; see the notes after them.", "g_per_cm3": 2.36, "notes_on_the_results": {"caution": ["In this cell, 8.7% of the volume lies over 2.2 Å from any atom, where another cell of this glass has 2%. Such holes can put the density, the conductivity and the dielectric constants far under a dense film's."]}}, "thermal_conductivity": {"method": "Calculated by the harmonic theory of Allen and Feldman, in r²SCAN+rVV10 without spin, by our plane-wave PAW DFT code. That relaxed the cell's atoms again at its volume, to 0.003 eV/Å, and found its force constants by perturbation theory, at 500 eV and Γ. They were interpolated to 4×4×4 wavevectors, with the long-ranged forces of the Born charges. A mode's diffusivity sums its couplings to the others by the heat flux, and we gave that sum's delta function a Gaussian's standard deviation of 1.6 meV, which is four spacings of the lower half of the modes. The modes have Bose–Einstein statistics, and the structure is frozen at every temperature. Anharmonicity, the long free paths of sound waves, any electrons' heat and a film's interfaces are left out.", "known_error": "It usually reads low, and it failed its check on films. For about 55 bulk oxide glasses at room temperature, it gave a median 0.8 of the measured value, and 0.65 to 1.1 for eight in ten. About a quarter of those were measured as diffusivities, which we multiplied by our own heat capacities. For 19 oxide and nitride films the median was 0.8 too, but that range was 0.5 to 1.6, and it predicted the changes between one laboratory's films no better than assuming none. In–Zn and In–Ga–Zn oxides read 0.45 to 0.75, and no oxide of Hf or Zr could be checked. Other temperatures are nearly unchecked, and the cold values can be much lower still, as Si₃N₄'s was at 100 K.", "at_300_k_w_per_m_k": 0.829, "along_x_y_and_z_at_300_k_w_per_m_k": [0.952, 0.776, 0.757], "by_temperature_w_per_m_k": {"100 K": 0.371, "150 K": 0.541, "200 K": 0.665, "250 K": 0.758, "300 K": 0.829, "400 K": 0.927, "500 K": 0.988, "600 K": 1.03}}, "dielectric_response": {"method": "Perturbation theory in r²SCAN+rVV10 by our DFT code, on a shifted 2×2×2 mesh, with the ions' part from the harmonic modes at Γ. One soft mode can dominate that part in a cell.", "known_error": "These weren't themselves checked against measurements. In 356 oxide cells both constants were a median 2% above those of a method in VASP, whose static constant erred by about 25% against measured oxides. That one was 1.6 to 1.8 times too high for five of nine films with much La or Zr, and only 0.4 to 0.6 of the four highest measured constants, those of Nb₂O₅, SrTa₂O₆, LaLuO₃ and a bismuth borate.", "electronic_dielectric_constant": 2.51, "static_dielectric_constant": 5.29, "mean_born_charges_e": {"Ca": 2.29, "N": -2.06, "O": -1.68, "Si": 3.09}}, "run_times": ["r²SCAN+rVV10 relaxation, perturbation theory with a field and Allen–Feldman sums in our DFT code (97 atoms): 633 s on 16 vCPUs (AMD EPYC)."]}